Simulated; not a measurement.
{"formula": "KNbO3", "space_group": "P4mm", "property": "spin–orbit splittings at the band edges", "method": {"name": "r²SCAN with spin–orbit coupling", "program": "dft", "known_error": "In our tests on 11 semiconductors with no atom heavier than tellurium, r²SCAN's split-off energies were typically 5% under the measured ones (in Carrier and Wei, arXiv:cond-mat/0403409), while its gaps are usually too narrow, and its spin splittings have had only one test against measurement (Sakano et al., arXiv:1205.3005)."}, "notes": ["The bands, and so the gap, were made self-consistent with spin–orbit coupling, with no atom moved.", "The remaining notes are on the crystal's structure and ground state.", "The gap in r²SCAN is typically 20 to 30% too narrow, by our tests."], "structure": {"cell": {"a": 3.975, "c": 4.107}, "sites": [["K", "1a", 0, 0, 0], ["Nb", "1b", 0.5, 0.5, 0.4829], ["O", "1b", 0.5, 0.5, 0.0337], ["O", "2c", 0.5, 0, 0.5269]], "relaxed_in": "r²SCAN", "starting_structure": "a calculated one from the Materials Project"}, "values": {"r²SCAN_gap_without_the_coupling_eV": 2.0, "r²SCAN_gap_with_the_coupling_eV": 2.0, "valence_top_at": "A", "conduction_bottom_at": "Γ", "valence_spin_splitting_meV": 0, "valence_spin_splitting_coefficient_α_eV_Å": "under 0.05", "conduction_spin_splitting_meV": 0, "conduction_spin_splitting_coefficient_α_eV_Å": "under 0.05"}, "ground_state": {"method": "r²SCAN", "program": "dft", "energy_above_hull_meV_per_atom": 0, "magnetic_order": "none"}, "notes_on_the_results": {"notes": ["Without the coupling, the valence edge at A has three levels within 276 meV. With it, the second pair of levels there lies 270 meV lower than the first, and the third 282 meV lower. The closest fit to one threefold level has a split-off energy of 18 meV. That doesn't count as a value, since unrelated levels can fit so small an energy by chance.", "Without the coupling, the conduction edge isn't a threefold level that lies clear of the other bands, so it gets no split-off energy.", "Spins at the valence edge: the band's two branches lie within 1 meV of each other. Near A they have no splitting that is linear in k, or one with a coefficient under 0.05 eV Å.", "Spins at the conduction edge: the band's two branches lie within 1 meV of each other. Near Γ they have no splitting that is linear in k, or one with a coefficient under 0.05 eV Å. The fit gives about 0.020, which is too small to be resolved here."]}, "run_times": {"this_property": ["r²SCAN+SOC single point with band energies (5 atoms, 128 k-points, with a search for the band edges over many further k-points): 17 s on 4 vCPUs (AMD EPYC)."]}}